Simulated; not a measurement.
{"formula": "Mg6MnCrO8", "space_group": "P4/mmm", "property": "magnetic ground state among collinear orders", "method": {"name": "r²SCAN+U (U = 1.7 eV on Mn and 1 eV on Cr)", "program": "dft", "known_error": "On oxides and halides with a U in our tests, it told rightly whether a magnet has a net moment or is an antiferromagnet in 158 of 184, missed measured ordered moments by 0.3 μB on average, and gave an order to 10 of 11 that really have none. Its competing phases and elements may have used any of our builds. Put on one zero, their energies agreed within 0.13 meV per atom in nine of ten, but about one magnetic run in fifty ended in another state."}, "notes": ["The moments are spins alone, and a site's is that within a sphere whose radius is about 0.4 of its atom's shortest bond.", "A label such as O1 counts that element's sites, in the structure's order.", "The polarisation is averaged over about 0.1 eV."], "caution": "Some of these results are doubtful; see the notes after them.", "structure": {"cell": {"a": 4.295, "c": 8.453}, "sites": [["Mg", "1a", 0, 0, 0], ["Mg", "1b", 0, 0, 0.5], ["Mg", "4i", 0, 0.5, 0.2525], ["Mn", "1c", 0.5, 0.5, 0], ["Cr", "1d", 0.5, 0.5, 0.5], ["O", "2e", 0, 0.5, 0.5], ["O", "2f", 0, 0.5, 0], ["O", "2g", 0, 0, 0.2497], ["O", "2h", 0.5, 0.5, 0.2547]], "relaxed_in": "r²SCAN+U (U = 1.7 eV on Mn and 1 eV on Cr)", "starting_structure": "a calculated one from the Materials Project"}, "values": {"magnetic_order": "ferromagnetic", "kind_of_order_is_decided_in_this_method": true, "net_moment_μB_per_formula_unit": 9.0, "magnetisation_T": 0.67, "site_moments_μB": {"Mn": 4.2, "Cr": 3.19, "O1": 0.03, "O2": 0.08, "O4": 0.05}, "spin_polarisation_at_fermi_level_percent": 100, "whole_band_gap_of_the_insulating_spin_eV": 5.43, "list_of_orders": [{"order": "parallel spins", "energy_meV_per_magnetic_atom": 0}, {"order": "spins opposed in half of the Cr–Mn pairs at 4.23 Å, none of the Mn–Mn pairs at 4.29 Å and none of the Cr–Cr pairs at 4.29 Å", "energy_meV_per_magnetic_atom": 4.5}, {"order": "Cr opposed to Mn (spins opposed in all of the Cr–Mn pairs at 4.23 Å, none of the Mn–Mn pairs at 4.29 Å and none of the Cr–Cr pairs at 4.29 Å)", "energy_meV_per_magnetic_atom": 10.5}, {"order": "spins opposed in all of the Cr–Mn pairs at 4.23 Å, all of the Mn–Mn pairs at 4.29 Å and all of the Cr–Cr pairs at 4.29 Å", "energy_meV_per_magnetic_atom": 24}]}, "ground_state": {"method": "r²SCAN+U", "program": "dft", "energy_above_hull_meV_per_atom": 98}, "notes_on_the_results": {"notes": ["By their coarse meshes of k-points, the list's energies can be several meV off.", "Another structure of this formula, one from the Materials Project in space group P4/mmm too but with its atoms arranged differently, lies 6 meV per atom below the crystal.", "The lowest calculated mixture of competing phases rests on the fitted energy of Mn, with which that metal's compounds are usually off by 0.1 eV for each of its atoms, and seldom by over 0.3. Alloys and other metal-rich compounds of Mn are left out in r²SCAN+U, and one of them might lower the mixture.", "The pairs that O bridges at over 140° are Cr–O–Mn at 4.23 Å (180°); Cr–O–Cr at 4.29 Å (180°); and Mn–O–Mn at 4.29 Å (180°).", "This is the lowest state found from 11 collinear starts. The list's distances and energies, per Mn or Cr atom, are from rougher runs with fewer k-points, on the structure relaxed from parallel spins. With the two compared states relaxed and with the full k-points, the best other state lies 4.7 meV per Mn or Cr atom higher. The list leaves out further states, from +11.1 up.", "The Cr ions lie on a symmetry axis and, by a rough count from the net moment, may have their d level partly filled, and no run started from a Jahn–Teller distortion that alternates from ion to ion. So r²SCAN+U could have missed a gap that needs such a distortion, or an order of the orbitals or charges.", "The electrons with a U may settle in several states, and this is the lowest that a search found in this cell.", "It is a half-metal, with its gap in the minority spin.", "The crystal comes out as a metal with its U, which suits insulators: a U favours moments, and an order of charges or orbitals that would open a gap can be missed."]}}